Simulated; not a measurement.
{"formula": "ZnSnP2", "space_group": "I-42d", "property": "the electronic and static permittivities, Born charges and optical vibrations at Γ", "method": {"name": "the dielectric response, starting from the crystal as relaxed in r²SCAN+rVV10", "program": "our DFT code", "run_in": "r²SCAN+rVV10", "as_run": ["Our DFT code calculated the response to a field by perturbation theory in r²SCAN, and the vibrations at Γ from displacements in r²SCAN+rVV10, for the relaxed crystal."], "by_quantity": ["birefringence: r²SCAN, of the electrons alone, at long wavelengths; in size", "electronic permittivity: r²SCAN", "refractive index: r²SCAN, of the electrons alone, at long wavelengths"], "in_general": "Perturbation theory gives the electronic permittivity and, except in most magnets, the Born charges. Where it can't take the ground state's functional, another stands in. Harmonic vibrations give the ions' part. Against measurements, r²SCAN's electronic permittivity was typically 5% off (HSE06's 2%), at worst 31% high or 66% low, and the top frequency 3%. Across 120 crystals, r²SCAN's static permittivity was typically 4% off below 20, and 21% above. Our DFT code gives the electrons' response and force constants. A repeat uses VASP. Our own scripts take slopes where runs give only forces or Berry phases, impose symmetry and sum rules, find the modes, and apply Gonze and Lee's formulas.", "caveats": ["In our tests r²SCAN's ε∞ was 7% above measurement in GaAs, but 29% in Cu₂O, whose band edge has d states."]}, "notes": ["Our DFT code calculated the response to a field by perturbation theory in r²SCAN, and the vibrations at Γ from displacements in r²SCAN+rVV10, for the relaxed crystal."], "caution": "Some of these results are doubtful; see the notes after them.", "structure": {"cell": {"a": 5.631, "c": 11.283}, "sites": [["Zn", "4a", 0, 0, 0], ["Sn", "4b", 0, 0, 0.5], ["P", "8d", 0.2277, 0.25, 0.125]], "relaxed_in": "r²SCAN+rVV10", "starting_structure": "a calculated one from the Materials Project"}, "values": {"electronic_permittivity": "10.5 (in r²SCAN)", "static_permittivity": 12.7, "refractive_index": "3.241 (in r²SCAN)", "birefringence": "0.001 (in r²SCAN)", "lowest_optical_vibration_at_Γ_in_cm⁻¹": 84, "highest_vibration_at_Γ_without_the_longitudinal_shift_in_cm⁻¹": 360, "highest_vibration_at_Γ_with_the_longitudinal_shift_in_cm⁻¹": 364}, "notes_on_the_results": {"notes": ["Electronic permittivity ε∞, with the ions held: 10.50 in the plane of a and b and 10.51 along c, with a mean of 10.50. Well below the gap and above the vibrations, the mean gives a refractive index of 3.241, and the birefringence is 0.001, with the higher index for a field along c. In r²SCAN, whose gaps are usually too narrow, the least direct gap is only 1.28 eV, so the index and the figures that follow from it may be too large. In our tests r²SCAN's ε∞ was 7% above measurement in GaAs, but 29% in Cu₂O, whose band edge has d states.", "Born charges in e, as means over directions: Zn +1.70, Sn +2.58, P −2.14.", "Static permittivity, with the ions free and the cell held: 12.6 in the plane of a and b and 12.8 along c, with a mean of 12.7. Of the 2.19 that the ions add to the mean, 0.87 comes from the vibration at 316 cm⁻¹ (kinetic energy 77% P and 19% Zn), 0.71 from that at 319 cm⁻¹ (73% P and 18% Zn) and 0.37 from that at 329 cm⁻¹ (81% P and 13% Sn). The polar vibrations' mean frequency, weighted by what each adds and taken over inverse squares, is 321 cm⁻¹. That leaves out those under 316 cm⁻¹, which together add only 0.09.", "Optical vibrations at Γ, without the longitudinal shift, in cm⁻¹: 84* (×2), 102*, 105, 117* (×2), 177* (×2), 204, 306, 309, 316* (×2), 319*, 329* (×2), 339* (×2), 341, 358, 360*. Those marked * are infrared-active. The lowest one's kinetic energy is 48% Sn, 36% Zn and 17% P, and the highest one's 89% P. With the field that a long polar wave brings, the highest frequency in any direction is 364 cm⁻¹, and that vibration's kinetic energy is 86% P and 13% Sn."], "on_the_method": {"caveats": ["In r²SCAN, whose gaps are usually too narrow, the least direct gap is only 1.28 eV, so the index and the figures that follow from it may be too large."]}}, "run_times": {"this_calculation": ["Our DFT code, r²SCAN+rVV10 finite-difference Γ-point phonons with their ground state (8 atoms, 147 k-points): 84 s on 16 vCPUs (AMD EPYC).", "Our DFT code, r²SCAN DFPT permittivity and Born charges with their ground state, 2 runs (8 atoms): 2.4 min (147 k-points, 256-point k-mesh for the field's response in a reduced basis) and 5.1 min (600 k-points, 1,152-point non-uniform k-mesh for the field's response in a reduced basis) on 16 vCPUs.", "Together these used 2.4 vCPU-hours."]}}